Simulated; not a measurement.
{"formula": "Sc6TeO12", "space_group": "R-3", "property": "point defect", "of": {"defect": "interstitial O"}, "method": {"name": "r²SCAN supercell at one k-point, searched from several starting structures in PBEsol, relaxed in VASP, given its energies by single points in our DFT code, corrected for its size, and set against HSE06's band edges", "program": "VASP 6.6.1 for the supercells' structures, with our DFT code for their energies, our DFT code for the band edges and the permittivity, and pydefect 0.10.1 for the correction", "known_error": "This sort of defect wasn't checked systematically, but donors' levels deeper than 0.1 eV were 0.4 eV from measured ones on average, and anion vacancies' 0.6 eV; formation energies were 0.5 eV off for Schottky and Frenkel pairs, nearly all in halides, and a like calculation of neutral oxygen vacancies was 0.8 eV off. All those tests but the oxygen vacancies' had VASP's energies for the supercells, and not our DFT code's. The cells weren't relaxed again in our DFT code, which would usually change the energies only slightly. A capture's relaxation and emission peak are more sensitive to that."}, "notes": ["Charges from +2 to −2 were calculated, in a supercell of 114 atoms whose images lie 11.1 Å apart. There, at one mean-value k-point, away from Γ, VASP relaxed 16 defect structures with PBEsol, and then, with r²SCAN, the best at each charge that the defect held. A relaxation stops, often at its first step in the second functional, once it is predicted to gain under 4 meV more in the first or 8 meV in the second, and that gain is counted. One that runs out of steps may have up to 50 meV left. The size correction (after Kumagai and Oba) uses a static permittivity of 17.1 to 18.2 by axis.", "The remaining notes are on the crystal's structure and ground state.", "The gap in r²SCAN is typically 20 to 30% too narrow, by our tests."], "caution": "Some of these results are doubtful; see the notes after them.", "values": {"host_band_gap_eV": 5.4, "stable_charges": null, "transition_levels": [{"charges": "+2/+1", "above_valence_band_eV": 0.44, "below_conduction_band_eV": 4.97}, {"charges": "+1/0", "above_valence_band_eV": 1.33, "below_conduction_band_eV": 4.08}, {"charges": "0/-2", "above_valence_band_eV": 2.53, "below_conduction_band_eV": 2.87}], "formation_energy_with_fermi_level_at_valence_band_top_eV": {"+2": 0.98, "+1": 1.42, "0": 2.74, "-1": 5.76, "-2": 7.8}, "formation_energy_with_fermi_level_in_mid_gap_eV": 2.4, "growth_for_these_energies": {"favours_the_defect": "most", "chemical_potentials_from_elements_at_0_K_eV": {"O": -1.1}, "in_equilibrium_with": ["O₂ gas at 1000 K and 1 bar"]}, "opposite_growth": {"chemical_potentials_from_elements_at_0_K_eV": {"O": -1.8}, "in_equilibrium_with": ["elemental Te", "solid Sc₂O₃ from the Materials Project"], "adds_to_formation_energy_eV": 0.7}, "unpaired_electrons": {"+2": 0, "+1": 1, "0": 0, "-2": 0}, "capture_of_a_carrier": {"charge_before": -1, "captures": "hole", "zero_phonon_line_eV": 3.02, "relaxation_energy_eV": null, "mean_phonon_energy_meV": null, "huang_rhys_factor": null, "classical_barrier_to_nonradiative_capture_eV": null, "emission_peak_if_radiative_eV": null, "emission_width_at_300_K_eV": null}}, "structure": {"cell": {"a": 9.253, "c": 8.734}, "sites": [["Sc", "18f", 0.0342, 0.2491, 0.64], ["Te", "3a", 0, 0, 0], ["O", "18f", 0.0252, 0.2182, 0.3959], ["O", "18f", 0.0286, 0.1881, 0.8821]], "relaxed_in": "r²SCAN", "starting_structure": "a calculated one from the Materials Cloud three-dimensional crystals database, as copied in the data set Massive Atomic Diversity"}, "ground_state": {"method": "r²SCAN", "program": "our DFT code", "energy_above_hull_meV_per_atom": 0, "magnetic_order": "none"}, "notes_on_the_results": {"notes": ["Aligned by the mean electrostatic potential, HSE06's valence-band top lies 0.71 eV below r²SCAN's, and its conduction-band bottom 0.44 eV above r²SCAN's, whose gap is 4.26 eV with the supercell's settings. These values leave out spin–orbit coupling, which hardly changes the ground state's gap. Unless it is said below, a deep level stays put while those edges move, so its depth changes by that edge's shift.", "The formation energies and levels are from single points in our DFT code with r²SCAN, at the same k-point, on the structures that VASP relaxed: the perfect cell's and the defect's at charges of +2, +1, 0, −1 and −2. The elements' energies are our DFT code's too, as the chemical potentials are. The structures, the spins, the orbitals that decide which states count and the relaxation that follows a capture are VASP's. So are r²SCAN's own gap and band edges above, and the energy by which the perfect crystal traps a carrier, which therefore compares only roughly with the energies here.", "The level (0/−2) takes more than one electron at once (negative U), and there the charge −1 lies 0.49 eV higher.", "At a charge of −2, it has 3 Sc at 2.03 Å, 1 Te at 2.38 Å and 6 O at 2.41 to 2.46 Å. At a charge of 0, it has 1 O at 1.47 Å. At a charge of +1, with one unpaired electron and 73% of the atoms' spin on two O, it has 1 O at 1.36 Å. At a charge of +2, it has 2 O at 1.45 to 1.53 Å.", "From its element at 0 K, whatever else that would form, it costs 1.10 eV less.", "At a charge of −1 the defect can capture a hole from the valence-band top, which frees 3.02 eV. The energy that the atoms then give to phonons is uncertain, since before they move the captured carrier may lie partly in a band, so it isn't given, and nor is what follows from it. Any error in HSE06's gap passes into these energies. This capture is at the level (0/−1), 3.02 eV above the valence-band top and 2.39 eV below the conduction-band bottom. That isn't among the levels above, since the state at a charge of −1 misses being stable by 0.49 eV where it comes nearest. In that state, with one unpaired electron and 84% of the atoms' spin on two O, it has 3 Sc at 2.00 to 2.17 Å and 3 O at 2.04 to 2.42 Å. The hole is taken from its band's edge, though by this method it first traps itself in this crystal, by 0.67 eV, which would lower the zero-phonon line by as much.", "A separate search, for the crystal's doping limits, found this defect lower, with a formation energy at the valence-band top of 12.09 eV at a charge of −3 (for a charged state, that is VASP's energy plus the two codes' difference in this study). So which charges are stable isn't settled, nor is any level or energy that this undercuts.", "These numbers aren't settled, and are only for information. The charges that came out stable are +2, +1, 0 and −2.", "O₂ is taken as no richer than at 1000 K and 1 bar, and all else is at 0 K. With the Fermi level less than 1.50 eV below the conduction-band bottom its energy is below zero, so it would form until it had pushed the Fermi level back.", "The level (+2/+1) lies inside r²SCAN's own valence band, and would leave the gap if it moved with that edge to HSE06's. By this method, the last hole at a charge of +2 is bound hardly more deeply, if at all, than one that traps itself in the perfect crystal, which gains 0.67 eV with its self-interaction avoided. So it may belong or pass to the host, and that charge may not be stable. Each charge's spin was chosen at a k-point that splits degenerate levels, and in PBEsol unless another came close there, so a higher one may be the true one. Only its likeliest places were calculated, so a lower one may have been missed. Only the nearest neighbours are listed, so longer bonds may be left out. HSE06 often makes so wide a gap too narrow, by a few tenths of an eV or, in the widest, by over 2 eV, so levels may lie further from one edge or both than is given, and one just inside the true gap may be missed. The edges' error also passes into the formation energies of charged states, and of those with a shallow or localised carrier."]}, "run_times": {"this_property": ["Our DFT code, HSE06 single point with band energies (19 atoms, 3×3×3 k-mesh, bands at 5 k-points): 76 s on 16 vCPUs (AMD EPYC).", "Our DFT code, r²SCAN single point with band energies (19 atoms, 100 k-points, bands at 4 k-points): 11 s on 4 vCPUs (AMD EPYC).", "Our DFT code, r²SCAN DFPT Γ-point phonons, permittivity and Born charges with their ground state (19 atoms, 54 k-points, further k-points of its own for the field's response): 33 s on 16 vCPUs (AMD EPYC).", "pydefect, finite-size charge corrections, 16 runs: 2 to 3 s each on 4 vCPUs, summing to 37 s.", "Our DFT code, r²SCAN single point, 6 runs (1 k-point): from 60 s (114 atoms) to 4.1 min (115 atoms, spin-polarised, charged cell) on 4 vCPUs (Intel Xeon), summing to 12 min.", "Its runs, timed or not, include those on the perfect crystal, and any on an element, but not those behind its hull of competing phases."]}}